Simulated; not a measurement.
{"formula": "Cu2InAlSe2S2", "space_group": "C2", "property": "lattice thermal conductivity", "of": {"temperature_K": 300}, "method": {"name": "the phonons' Boltzmann equation with three-phonon, four-phonon and isotope scattering, and wave-like tunnelling between branches, on forces from r²SCAN", "program": "The DFT code, phono3py 4.13 and FourPhonon 1.3, with our own scripts for the force constants", "known_error": "In our test of r²SCAN near 300 K on 44 crystals that are bonded in three dimensions, it lay typically 13% above single crystals' measured values and 50% above polycrystals', and one in ten was off by a factor of 2."}, "notes": ["In and Al are ordered here on sites with like surroundings, over which a real sample may mix them at random. The conductivity is the ordered model's. Scattering by disorder is left out, so the disordered alloy's may be several times lower, above all where it mixes unlike masses.", "The conductivity is a mean over directions, for the perfect lattice as it is at 0 K, whether or not that survives to this temperature.", "The force constants were fitted to the forces in 178 randomly displaced supercells, with Born charges found by perturbation theory with r²SCAN.", "The strongest bonds set the cubic forces' share, which says little of a loosely held atom.", "The carriers' medians are weighted by the heat that each mode carries, and that of the free path needn't be the product of the other two. These medians follow whichever modes still carry the heat, so more scattering can raise them.", "Branches are counted from the lowest at each wavevector.", "The phonons' mesh has 1,638 wavevectors, and a listed mode's share of the heat is that of all its equivalent wavevectors together. The modes nearest Γ also stand for the longer waves that the mesh misses, so their shares, and those of the lowest frequencies, depend on the mesh.", "Tunnelling between branches is in the conductivity, and is left out of the shares of the heat and of the medians.", "The grains' walls are taken to scatter every phonon. The values by axis within one grain have the bulk crystal's tunnelling.", "An element's sites are numbered in the order in which the structure lists them.", "Wavevectors q are in the reciprocal axes of the conventional cell.", "The remaining notes are on the crystal's structure and ground state.", "r²SCAN puts Cu's and Ag's filled d levels too high, so such a compound's gap is typically 0.6 to 1.1 eV too narrow, and can close."], "values": {"conductivity_W_per_m_K": 5.1, "conductivity_by_axis_W_per_m_K": {"a": 5.4, "b": 4.8, "c": 5.3}, "isotopically_pure_conductivity_W_per_m_K": 5.2, "conductivity_in_100_nm_grains_W_per_m_K": 2.2, "conductivity_by_axis_within_one_100_nm_grain_W_per_m_K": {"a": 2.4, "b": 1.9, "c": 2.3}, "frequency_below_which_heat_is_carried_in_100_nm_grains_cm-1": {"50%": 43, "90%": 76}, "percent_of_heat_by_the_lowest_three_branches_in_100_nm_grains": 85, "lattice_thermal_diffusivity_mm2_per_s": 2.9, "isochoric_heat_capacity_MJ_per_m3_K": 1.78, "heat_carriers": {"median_free_path_nm": 180, "median_speed_km_per_s": 2.5, "median_lifetime_ps": 59, "percent_of_heat_capacity_that_carries_half_the_heat": 0.3}, "frequency_below_which_heat_is_carried_cm-1": {"50%": 31, "90%": 55}, "percent_of_heat_by_frequency_cm-1": {"0 to 20": 27, "20 to 30": 23, "30 to 40": 21, "40 to 50": 13, "50 to 60": 9, "60 to 70": 2, "over 70": 5}, "percent_of_heat_by_branch": {"1": 40, "2": 33, "3": 20, "4": 1, "5": 1, "6": 1, "7 to 24": 3}, "modes_that_carry_the_most_heat": [{"branch": 3, "at": "q = (0, 1/7, 0)", "equivalent_wavevectors": 2, "frequency_cm-1": 19, "speed_km_per_s": 4.5, "lifetime_ps": 160, "percent_of_heat": 2.8}, {"branch": 1, "at": "q = (1/9, 0, −1/13)", "equivalent_wavevectors": 2, "frequency_cm-1": 11, "speed_km_per_s": 2.7, "lifetime_ps": 350, "percent_of_heat": 2.7}, {"branch": 1, "at": "q = (0, 1/7, 0)", "equivalent_wavevectors": 2, "frequency_cm-1": 11, "speed_km_per_s": 2.7, "lifetime_ps": 440, "percent_of_heat": 2.6}, {"branch": 2, "at": "q = (1/9, 1/7, −1/13)", "equivalent_wavevectors": 4, "frequency_cm-1": 18, "speed_km_per_s": 3.0, "lifetime_ps": 160, "percent_of_heat": 2.5}, {"branch": 3, "at": "q = (1/9, 0, −1/13)", "equivalent_wavevectors": 2, "frequency_cm-1": 24, "speed_km_per_s": 4.6, "lifetime_ps": 110, "percent_of_heat": 2.5}, {"branch": 2, "at": "q = (0, 1/7, 0)", "equivalent_wavevectors": 2, "frequency_cm-1": 12, "speed_km_per_s": 2.6, "lifetime_ps": 420, "percent_of_heat": 2.4}, {"branch": 3, "at": "q = (1/9, 1/7, −1/13)", "equivalent_wavevectors": 4, "frequency_cm-1": 33, "speed_km_per_s": 4.8, "lifetime_ps": 55, "percent_of_heat": 2.2}, {"branch": 1, "at": "q = (1/9, 1/7, −1/13)", "equivalent_wavevectors": 4, "frequency_cm-1": 14, "speed_km_per_s": 2.1, "lifetime_ps": 280, "percent_of_heat": 2.2}], "heat_capacity_weighted_anharmonic_linewidth_percent_of_frequency": 2.9, "cubic_forces_at_classical_thermal_displacements_percent_of_harmonic": 22, "four_phonon_percent_of_heat_carrying_phonons_scattering": 14, "tunnelling_percent_of_conductivity": 2}, "structure": {"cell": {"a": 7.822, "b": 11.093, "c": 5.544, "beta": 134.79}, "sites": [["Cu", "2a", 0, 0, 0], ["Cu", "2b", 0, 0.7211, 0.5], ["In", "2a", 0, 0.4867, 0], ["Al", "2b", 0, 0.2293, 0.5], ["Se", "4c", 0.2315, 0.8518, 0.9993], ["S", "4c", 0.2331, 0.1162, 0.478]], "relaxed_in": "r²SCAN", "starting_structure": "a calculated one from the Open Quantum Materials Database"}, "ground_state": {"method": "r²SCAN", "program": "dft", "energy_above_hull_meV_per_atom": 45, "magnetic_order": "none"}, "notes_on_the_results": {"notes": ["The conductivity would be 16% higher without four-phonon scattering, and unchanged in the relaxation-time approximation.", "Our own correction for the longest sound waves, which phono3py's mesh samples poorly, gives 16% of the conductivity.", "Tunnelling isn't calculated again for the mean values without four-phonon scattering, with one isotope of each element and in grains, but is held at 0.09 W/(m K).", "By the fitted force constants, the lowest optical mode at Γ is 62 cm⁻¹, with 59% of its kinetic energy on Cu (32% on Cu2 and 26% on Cu1), 20% on Se and 16% on In; and the lowest mode of the waves that double the cell, at q = (1, 0, 1/2), is 50 cm⁻¹, moving the atoms mostly along a, with 37% of its kinetic energy on Se, 32% on Cu (30% on Cu1) and 30% on In.", "A separate calculation of its harmonic spectrum, by frozen waves, found no imaginary mode at its own wavevectors."]}, "run_times": {"this_property": ["Drawing of randomly displaced supercells: 1 s on 4 vCPUs (AMD EPYC).", "r²SCAN single point, 82 runs: from 10 s (40 atoms, 9 k-points) to 35 s (40 atoms, 24 k-points) on 16 vCPUs (AMD EPYC), summing to 20 min.", "r²SCAN single point, 100 runs: from 19 s (24 atoms, 9 k-points) to 82 s (32 atoms, 12 k-points) on 4 vCPUs, summing to 59 min.", "r²SCAN DFPT permittivity and Born charges with their ground state (8 atoms, 128 k-points, 432-point k-mesh for the density and further k-points of its own for the field's response): 84 s on 16 vCPUs (AMD EPYC).", "phono3py and FourPhonon, phonon Boltzmann transport with three-phonon scattering and randomly sampled four-phonon processes, after a fit of force constants to given forces (8 atoms, 1,638 three-phonon q-points): 18 min on 16 vCPUs (AMD EPYC).", "Together these used 14 vCPU-hours."]}}